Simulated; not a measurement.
{"series": "Ions by the loss of nPr from Si(nPr)X3, in the gas", "what_changes": "the ligand X", "about": "These values are gathered from the members' own records, and the series may have further members that aren't given here. A pair of members is compared in the methods that have both. The methods disagree on it if two put it in opposite orders, each by more than any stated margin, and it's otherwise too close to tell if one is within that margin. Signs are counted likewise. A percentage is null where the mean size is within the margin. Agreement between methods doesn't show that they're right.", "quantities": [{"quantity": "the threshold at 0 K of dissociative attachment, with the electron on what is lost, in eV", "methods_and_checks": ["A threshold is the least energy that an electron has to bring for the parts at rest, with no barrier or resonance calculated, and a negative one means that the step gives out energy. Single points in PySCF, in a triple-zeta basis with diffuse functions (quadruple zeta for CCSD(T)), on ωB97X-D3(BJ) structures, with a shared spin–orbit shift and, unless the value is vertical, zero-point energy. A member may never have been made. Each ion has the lowest form that any start reached. Other isomers weren't searched for, and may lie lower. Thresholds of attachment aren't checked against measurements."], "members": [{"member": "e⁻ + SiH3(nPr) → SiH3 + nPr⁻ (X = H)", "ωB97M-V": 3.71, "PBE0-D3(BJ)": 3.63, "r²SCAN-D4": 3.47, "B2GP-PLYP-D3(BJ)": 3.66, "CCSD(T)": 3.62}, {"member": "e⁻ + SiMe3(nPr) → SiMe3 + nPr⁻ (X = Me)", "ωB97M-V": 3.94, "PBE0-D3(BJ)": 3.79, "r²SCAN-D4": 3.65, "B2GP-PLYP-D3(BJ)": 3.85, "CCSD(T)": 3.84}, {"member": "e⁻ + Si(nPr)F3 → SiF3 + nPr⁻ (X = F)", "ωB97M-V": 4.34, "PBE0-D3(BJ)": 4.22, "r²SCAN-D4": 4.07, "B2GP-PLYP-D3(BJ)": 4.26, "CCSD(T)": 4.25}, {"member": "e⁻ + Si(nPr)Cl3 → SiCl3 + nPr⁻ (X = Cl)", "ωB97M-V": 4.03, "PBE0-D3(BJ)": 3.91, "r²SCAN-D4": 3.74, "B2GP-PLYP-D3(BJ)": 3.97, "CCSD(T)": 3.96}, {"member": "e⁻ + Si(nPr)(OMe)3 → Si(OMe)3 + nPr⁻ (X = OMe, methoxo)", "ωB97M-V": 4.15, "PBE0-D3(BJ)": 4.0, "r²SCAN-D4": 3.83, "B2GP-PLYP-D3(BJ)": 4.05, "CCSD(T)": 4.06}], "agreement": {"margin": 0.05, "all methods": {"on_each_member's_sign": {"agree": 5, "disagree": 0}, "on_each_pair's_order": {"agree": 10, "disagree": 0}}, "PBE0-D3(BJ) against ωB97M-V": {"on_each_member's_sign": {"agree": 5, "disagree": 0}, "on_each_pair's_order": {"agree": 10, "disagree": 0}, "mean_difference": -0.124, "mean_absolute_difference_as_percent_of_the_mean_size": 3.1, "mean_absolute_difference_in_changes_between_members_as_percent_of_their_mean_size": 11.6}, "r²SCAN-D4 against ωB97M-V": {"on_each_member's_sign": {"agree": 5, "disagree": 0}, "on_each_pair's_order": {"agree": 10, "disagree": 0}, "mean_difference": -0.282, "mean_absolute_difference_as_percent_of_the_mean_size": 7.0, "mean_absolute_difference_in_changes_between_members_as_percent_of_their_mean_size": 12.2}, "B2GP-PLYP-D3(BJ) against ωB97M-V": {"on_each_member's_sign": {"agree": 5, "disagree": 0}, "on_each_pair's_order": {"agree": 10, "disagree": 0}, "mean_difference": -0.076, "mean_absolute_difference_as_percent_of_the_mean_size": 1.9, "mean_absolute_difference_in_changes_between_members_as_percent_of_their_mean_size": 8.8}, "CCSD(T) against ωB97M-V": {"on_each_member's_sign": {"agree": 5, "disagree": 0}, "on_each_pair's_order": {"agree": 10, "disagree": 0}, "mean_difference": -0.088, "mean_absolute_difference_as_percent_of_the_mean_size": 2.2, "mean_absolute_difference_in_changes_between_members_as_percent_of_their_mean_size": 4.1}}}, {"quantity": "the threshold at 0 K of dissociative ionisation, in eV", "methods_and_checks": ["A threshold is the least energy that an electron has to bring for the parts at rest, with no barrier or resonance calculated, and a negative one means that the step gives out energy. Single points in PySCF, in a triple-zeta basis with diffuse functions (quadruple zeta for CCSD(T)), on ωB97X-D3(BJ) structures, with a shared spin–orbit shift and, unless the value is vertical, zero-point energy. A member may never have been made. Each ion has the lowest form that any start reached. Other isomers weren't searched for, and may lie lower. The check that follows covers only the members that are marked as within it. On 16 measured thresholds of dissociative ionisation (of halomethanes, three hydrides and three carbonyls), ωB97M-V is off by a mean of 0.25 eV (2.1%), which passes the limit of 3% that was set beforehand, as do its trends."], "members": [{"member": "e⁻ + SiH3(nPr) → SiH3⁺ + nPr + 2 e⁻ (X = H)", "ωB97M-V": 11.61, "PBE0-D3(BJ)": 11.67, "r²SCAN-D4": 11.6, "B2GP-PLYP-D3(BJ)": 11.54, "CCSD(T)": 11.69}, {"member": "e⁻ + SiMe3(nPr) → SiMe3⁺ + nPr + 2 e⁻ (X = Me)", "ωB97M-V": 9.91, "PBE0-D3(BJ)": 9.85, "r²SCAN-D4": 9.73, "B2GP-PLYP-D3(BJ)": 9.88, "CCSD(T)": 10.07}, {"member": "e⁻ + Si(nPr)F3 → SiF3⁺ + nPr + 2 e⁻ (X = F)", "ωB97M-V": 13.27, "PBE0-D3(BJ)": 13.27, "r²SCAN-D4": 13.11, "B2GP-PLYP-D3(BJ)": 13.23, "CCSD(T)": 13.3}, {"member": "e⁻ + Si(nPr)Cl3 → SiCl3⁺ + nPr + 2 e⁻ (X = Cl)", "ωB97M-V": 11.71, "PBE0-D3(BJ)": 11.68, "r²SCAN-D4": 11.5, "B2GP-PLYP-D3(BJ)": 11.67, "CCSD(T)": 11.77}, {"member": "e⁻ + Si(nPr)(OMe)3 → Si(OMe)3⁺ + nPr + 2 e⁻ (X = OMe, methoxo)", "ωB97M-V": 10.03, "PBE0-D3(BJ)": 9.99, "r²SCAN-D4": 9.84, "B2GP-PLYP-D3(BJ)": 9.9, "CCSD(T)": 10.06}], "agreement": {"margin": 0.05, "all methods": {"on_each_member's_sign": {"agree": 5, "disagree": 0}, "on_each_pair's_order": {"agree": 8, "disagree": 1, "too_close_to_tell": 1}}, "PBE0-D3(BJ) against ωB97M-V": {"on_each_member's_sign": {"agree": 5, "disagree": 0}, "on_each_pair's_order": {"agree": 9, "disagree": 0, "too_close_to_tell": 1}, "mean_difference": -0.014, "mean_absolute_difference_as_percent_of_the_mean_size": 0.3, "mean_absolute_difference_in_changes_between_members_as_percent_of_their_mean_size": 3.3}, "r²SCAN-D4 against ωB97M-V": {"on_each_member's_sign": {"agree": 5, "disagree": 0}, "on_each_pair's_order": {"agree": 9, "disagree": 1}, "mean_difference": -0.15, "mean_absolute_difference_as_percent_of_the_mean_size": 1.3, "mean_absolute_difference_in_changes_between_members_as_percent_of_their_mean_size": 5.1}, "B2GP-PLYP-D3(BJ) against ωB97M-V": {"on_each_member's_sign": {"agree": 5, "disagree": 0}, "on_each_pair's_order": {"agree": 9, "disagree": 0, "too_close_to_tell": 1}, "mean_difference": -0.062, "mean_absolute_difference_as_percent_of_the_mean_size": 0.5, "mean_absolute_difference_in_changes_between_members_as_percent_of_their_mean_size": 2.7}, "CCSD(T) against ωB97M-V": {"on_each_member's_sign": {"agree": 5, "disagree": 0}, "on_each_pair's_order": {"agree": 9, "disagree": 0, "too_close_to_tell": 1}, "mean_difference": 0.072, "mean_absolute_difference_as_percent_of_the_mean_size": 0.6, "mean_absolute_difference_in_changes_between_members_as_percent_of_their_mean_size": 3.7}}}, {"quantity": "the threshold at 0 K of dissociative attachment, with the electron on what remains, in eV", "methods_and_checks": ["A threshold is the least energy that an electron has to bring for the parts at rest, with no barrier or resonance calculated, and a negative one means that the step gives out energy. Single points in PySCF, in a triple-zeta basis with diffuse functions (quadruple zeta for CCSD(T)), on ωB97X-D3(BJ) structures, with a shared spin–orbit shift and, unless the value is vertical, zero-point energy. A member may never have been made. Each ion has the lowest form that any start reached. Other isomers weren't searched for, and may lie lower. Thresholds of attachment aren't checked against measurements."], "members": [{"member": "e⁻ + SiH3(nPr) → SiH3⁻ + nPr (X = H)", "ωB97M-V": 2.19, "PBE0-D3(BJ)": 2.13, "r²SCAN-D4": 1.99, "B2GP-PLYP-D3(BJ)": 2.28, "CCSD(T)": 2.22}, {"member": "e⁻ + SiMe3(nPr) → SiMe3⁻ + nPr (X = Me)", "ωB97M-V": 2.94, "PBE0-D3(BJ)": 2.89, "r²SCAN-D4": 2.76, "B2GP-PLYP-D3(BJ)": 2.94, "CCSD(T)": 2.9}, {"member": "e⁻ + Si(nPr)F3 → SiF3⁻ + nPr (X = F)", "ωB97M-V": 1.72, "PBE0-D3(BJ)": 1.75, "r²SCAN-D4": 1.7, "B2GP-PLYP-D3(BJ)": 1.81, "CCSD(T)": 1.84}, {"member": "e⁻ + Si(nPr)Cl3 → SiCl3⁻ + nPr (X = Cl)", "ωB97M-V": 0.93, "PBE0-D3(BJ)": 0.93, "r²SCAN-D4": 0.84, "B2GP-PLYP-D3(BJ)": 0.99, "CCSD(T)": 1.02}, {"member": "e⁻ + Si(nPr)(OMe)3 → Si(OMe)3⁻ + nPr (X = OMe, methoxo)", "ωB97M-V": 2.54, "PBE0-D3(BJ)": 2.51, "r²SCAN-D4": 2.4, "B2GP-PLYP-D3(BJ)": 2.62, "CCSD(T)": 2.6}], "agreement": {"margin": 0.05, "all methods": {"on_each_member's_sign": {"agree": 5, "disagree": 0}, "on_each_pair's_order": {"agree": 10, "disagree": 0}}, "PBE0-D3(BJ) against ωB97M-V": {"on_each_member's_sign": {"agree": 5, "disagree": 0}, "on_each_pair's_order": {"agree": 10, "disagree": 0}, "mean_difference": -0.022, "mean_absolute_difference_as_percent_of_the_mean_size": 1.6, "mean_absolute_difference_in_changes_between_members_as_percent_of_their_mean_size": 4.8}, "r²SCAN-D4 against ωB97M-V": {"on_each_member's_sign": {"agree": 5, "disagree": 0}, "on_each_pair's_order": {"agree": 10, "disagree": 0}, "mean_difference": -0.126, "mean_absolute_difference_as_percent_of_the_mean_size": 6.1, "mean_absolute_difference_in_changes_between_members_as_percent_of_their_mean_size": 9.3}, "B2GP-PLYP-D3(BJ) against ωB97M-V": {"on_each_member's_sign": {"agree": 5, "disagree": 0}, "on_each_pair's_order": {"agree": 10, "disagree": 0}, "mean_difference": 0.064, "mean_absolute_difference_as_percent_of_the_mean_size": 3.1, "mean_absolute_difference_in_changes_between_members_as_percent_of_their_mean_size": 4.3}, "CCSD(T) against ωB97M-V": {"on_each_member's_sign": {"agree": 5, "disagree": 0}, "on_each_pair's_order": {"agree": 10, "disagree": 0}, "mean_difference": 0.052, "mean_absolute_difference_as_percent_of_the_mean_size": 3.3, "mean_absolute_difference_in_changes_between_members_as_percent_of_their_mean_size": 7.9}}}]}